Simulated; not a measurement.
{"formula": "GeV4S8", "space_group": "I-4m2", "property": "altermagnetism and spin splitting", "method": {"name": "r²SCAN", "program": "dft", "known_error": "Its classing of a given order agreed with a second analysis for all 137 antiferromagnets in our tests, so it is as sure as the calculated order and structure."}, "notes": ["These values belong to the calculated collinear order, which may well not be the real one, and another order would have others.", "The remaining notes are on the crystal's structure and ground state.", "r²SCAN can choose the wrong magnetic order, or give one to a crystal that really has none."], "caution": "The crystal's structure or ground state is in some doubt; see the notes after the results.", "structure": {"cell": {"a": 6.895, "c": 9.88}, "sites": [["Ge", "2a", 0, 0, 0], ["V", "8i", 0.2123, 0, 0.3899], ["S", "8i", 0.2524, 0, 0.6258], ["S", "8i", 0.2677, 0, 0.1344]], "relaxed_in": "r²SCAN", "starting_structure": "a calculated one from the Materials Project"}, "values": {"is_altermagnet": false, "largest_spin_moment_within_a_sphere_μB": 1.38, "best_other_order_less_best_altermagnet_meV_per_magnetic_atom": -9.6}, "measured": ["Measured on GeV4S8 (F-43m): ordered moment 0.5 μB (for V, neutron diffraction)."], "ground_state": {"method": "r²SCAN", "program": "dft", "energy_above_hull_meV_per_atom": 4, "magnetic_order": "antiferromagnetic"}, "notes_on_the_results": {"notes": ["In the calculated order, spins are parallel out to 2.93 Å, and opposed in all of the V–V pairs at 3.00 Å and in none at 3.94 Å. The real crystal's pattern can be another.", "It isn't an altermagnet, since a translation takes one spin's atoms to the other's, which makes the two spins' bands the same at every k-point. Of the orders that were searched, the best altermagnet lies 9.6 meV per V higher. That compares the best order of each sort on the structure and k-points of the search's rougher runs, and so leaves out what each gains by relaxing.", "The remaining notes are on the crystal's structure and ground state.", "The crystal's structure is within 0.1 Å of space group F-43m.", "The crystal's relaxation began in space group Imm2 with 13 atoms in the primitive cell, and didn't keep that symmetry, though it ended within 0.03 Å of some that it had lacked.", "The starting and relaxed structures are both distorted forms of one more symmetric crystal, but about different axes of it. The given structure, and any values by direction, are those of one domain of that distortion. A mixture of domains, or warmth, could average the distortion out.", "Calculated moments can open a gap as narrow as this crystal's in one that is really a metal, as r²SCAN's do in TaSe₂, though a real gap may also be wider."]}}